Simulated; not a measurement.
{"formula": "KCuS", "space_group": "Pnma", "property": "point defect", "of": {"defect": "interstitial Cu"}, "method": {"name": "r²SCAN+rVV10 supercell at one k-point, searched from several starting structures in PBEsol, corrected for its size, and set against HSE06's band edges", "program": "VASP 6.6.1, with our DFT code for the band edges and the permittivity, and pydefect 0.10.1 for the correction"}, "notes": ["Charges from +3 to −1 were calculated, in a supercell of 48 atoms whose images lie 12.1 Å apart. There, at one mean-value k-point, away from Γ, VASP relaxed ten defect structures with PBEsol, and then, with r²SCAN+rVV10, the best at each charge that the defect held. A relaxation stops, often at its first step in the second functional, once it is predicted to gain under 4 meV more in the first or 8 meV in the second, and that gain is counted. One that runs out of steps may have up to 50 meV left. The size correction (after Kumagai and Oba) uses a static permittivity of 5.1 to 6.7 by axis.", "Where Cu has a partly filled d or f shell, its levels are less sure, since r²SCAN misplaces such a shell.", "The remaining notes are on the crystal's structure and ground state.", "A real form can lie above another if it is made at high pressure or temperature. DFT can also misrank two forms, as r²SCAN puts rutile above anatase, and hcp Co above bcc.", "r²SCAN+rVV10 puts Cu's and Ag's filled d levels too high, so such a compound's gap is typically 0.6 to 1.1 eV too narrow, and can close."], "structure": {"cell": {"a": 10.629, "b": 5.224, "c": 6.179}, "sites": [["K", "4c", 0.1556, 0.25, 0.4791], ["Cu", "4a", 0, 0, 0], ["S", "4c", 0.4114, 0.25, 0.7278]], "relaxed_in": "r²SCAN+rVV10", "starting_structure": "a calculated one from the Materials Project"}, "values": {"host_band_gap_eV": 2.94, "stable_charges": [1, 0, -1], "transition_levels": [{"charges": "+1/0", "above_valence_band_eV": 2.11, "below_conduction_band_eV": 0.83}, {"charges": "0/-1", "above_valence_band_eV": 2.4, "below_conduction_band_eV": 0.54}], "formation_energy_with_fermi_level_at_valence_band_top_eV": {"+1": -0.01, "0": 2.1, "-1": 4.49}, "formation_energy_with_fermi_level_in_mid_gap_eV": 1.46, "growth_for_these_energies": {"favours_the_defect": "most", "chemical_potentials_from_elements_at_0_K_eV": {"Cu": 0.0}, "in_equilibrium_with": ["the phases into which the crystal would decompose, in its place", "elemental Cu"]}, "unpaired_electrons": {"+1": 0, "0": 1, "-1": 0}, "capture_of_a_carrier": {"charge_before": 0, "captures": "hole", "zero_phonon_line_eV": 2.11, "relaxation_energy_eV": 0.76, "mean_phonon_energy_meV": null, "huang_rhys_factor": null, "classical_barrier_to_nonradiative_capture_eV": null, "emission_peak_if_radiative_eV": 1.35, "emission_width_at_300_K_eV": 0.47}}, "ground_state": {"method": "r²SCAN+rVV10", "program": "our DFT code", "energy_above_hull_meV_per_atom": 24, "magnetic_order": "none"}, "notes_on_the_results": {"notes": ["Aligned by the mean electrostatic potential, HSE06's valence-band top lies 0.70 eV below r²SCAN+rVV10's, and its conduction-band bottom 0.34 eV above r²SCAN+rVV10's, whose gap is 1.90 eV with the supercell's settings. Unless it is said below, a deep level stays put while those edges move, so its depth changes by that edge's shift.", "At a charge of +1, it has 2 S at 2.14 Å, and one K atom has moved 1.4 Å away from it. At a charge of 0, with one unpaired electron and 54% of the atoms' spin on three Cu, it has 1 S at 2.20 Å and 2 Cu at 2.44 Å. At a charge of −1, it has 1 S at 2.27 Å and 2 Cu at 2.45 Å.", "These energies put the crystal 24 meV per atom above its competing phases of other formulas, which is within the functional's error, so it is taken as level with them, which narrows the chemical potentials' range or fixes them.", "At a charge of 0 the defect can capture a hole from the valence-band top, which frees 2.11 eV. The atoms then rearrange, by 31.3 amu^½ Å in mass-weighted distance, and give 0.76 eV to phonons, so the emission peaks at 1.35 eV. Of that relaxation, 0.17 eV is the correction for the cell's size, mostly for the ions' polarisation beyond it. The motion and its forces are only those within the cell. An atom moves by 1.5 Å or more, so that distance is too long if a like site lies nearer. By the forces that set off that motion, the phonons' mean energy is 15 meV, and so the Huang–Rhys factor is 52. That makes the band 0.25 eV wide at half its height in the cold, and 0.47 eV at 300 K. The two states' parabolas cross 0.60 eV up, which is the classical barrier to capture without light. Any error in HSE06's gap passes into these energies. One pair of parabolas doesn't describe so long a move, so the phonons' energy, the Huang–Rhys factor and the barrier can't be trusted. This isn't the light of a transition within Cu's own d or f shells, which wasn't calculated. In our tests in GaN, this method's emission peaks were 0.15 to 0.9 eV too low.", "With the Fermi level less than 0.01 eV above the valence-band top its energy is below zero, so it would form until it had pushed the Fermi level back.", "Each charge's spin was chosen at a k-point that splits degenerate levels, and in PBEsol unless another came close there, so a higher one may be the true one. Only its likeliest places were calculated, so a lower one may have been missed. Only the nearest neighbours are listed, so longer bonds may be left out. HSE06 often makes so wide a gap too narrow, by a few tenths of an eV or, in the widest, by over 2 eV, so levels may lie further from one edge or both than is given, and one just inside the true gap may be missed. The edges' error also passes into the formation energies of charged states, and of those with a shallow or localised carrier.", "The remaining notes are on the crystal's structure and ground state.", "Another structure of this formula, one from Alexandria in space group Cmcm, lies 12 meV per atom below the crystal."], "on_the_method": {"known_error": "This sort of defect wasn't checked systematically, but donors' levels deeper than 0.1 eV were 0.4 eV from measured ones on average, and anion vacancies' 0.6 eV; formation energies were 0.5 eV off for Schottky and Frenkel pairs, nearly all in halides, and a like calculation of neutral oxygen vacancies was 0.8 eV off."}}, "run_times": {"this_property": ["Our DFT code, r²SCAN single point, 2 runs (12 atoms): 11 s (36 k-points) and 14 s (108 k-points) on 4 vCPUs (AMD EPYC).", "Our DFT code, r²SCAN single point with band energies (12 atoms, 36 k-points, bands at 67 k-points): 7 s on 16 vCPUs (AMD EPYC).", "Our DFT code, r²SCAN single point with band energies (12 atoms, 36 k-points, bands at 15 k-points): 12 s on 4 vCPUs (AMD EPYC).", "Our DFT code, HSE06 single point with band energies (12 atoms, 32 k-points, bands at 1 k-point): 89 s on 16 vCPUs (AMD EPYC).", "Our DFT code, r²SCAN single point with band energies (12 atoms, 64 k-points, bands at 4 k-points): 13 s on 4 vCPUs (AMD EPYC).", "Our DFT code, r²SCAN DFPT Γ-point phonons, permittivity and Born charges with their ground state (12 atoms, 48 k-points, further k-points of its own for the field's response): 76 s on 16 vCPUs (AMD EPYC).", "pydefect, finite-size charge corrections, 12 runs: 2 to 3 s each on 4 vCPUs, summing to 26 s.", "Its runs, timed or not, include those on the perfect crystal, and any on an element, but not those behind its hull of competing phases."]}}